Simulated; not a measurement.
{"series": "The ions of MoF2Clₙ, in the gas", "what_changes": "the number of Cl ligands, n", "about": "These values are gathered from the members' own records, and the series may have further members that aren't given here. A pair of members is compared in the methods that have both. The methods disagree on it if two put it in opposite orders, each by more than any stated margin, and it's otherwise too close to tell if one is within that margin. Signs are counted likewise. A percentage is null where the mean size is within the margin. Agreement between methods doesn't show that they're right.", "quantities": [{"quantity": "the vertical ionisation energy, in eV", "methods_and_checks": ["Single points in PySCF, in a triple-zeta basis with diffuse functions (quadruple zeta for CCSD(T)), on ωB97X-D3(BJ) structures, with a shared spin–orbit shift and, unless the value is vertical, zero-point energy. A member may never have been made. The check that follows covers only the members that are marked as within it. On 24 measured vertical ionisation energies of transition metals' compounds (d⁰ and d¹⁰ halides and oxides, metallocenes and two carbonyls), ωB97M-V is off by a mean of 0.22 eV (2.3%), which passes the limit of 5% that was set beforehand, as do its trends."], "members": [{"member": "MoF2", "ωB97M-V": 8.83, "PBE0-D3(BJ)": 8.97, "r²SCAN-D4": 9.04, "B2GP-PLYP-D3(BJ)": 8.9, "CCSD(T)": 8.99}, {"member": "MoF2Cl", "ωB97M-V": 9.68, "PBE0-D3(BJ)": 9.65, "r²SCAN-D4": 9.36, "B2GP-PLYP-D3(BJ)": 9.54, "CCSD(T)": 9.61}, {"member": "MoF2Cl2", "ωB97M-V": 9.52, "PBE0-D3(BJ)": 9.39, "r²SCAN-D4": 9.05, "B2GP-PLYP-D3(BJ)": 9.17, "CCSD(T)": 9.3}, {"member": "MoF2Cl3", "note": "ωB97M-V is 0.41 eV from CCSD(T) for this value, so the main value is unsure. CCSD(T) is unsure, since its triples move it by 0.76 eV for this value.", "ωB97M-V": 10.07, "PBE0-D3(BJ)": 9.76, "r²SCAN-D4": 9.33, "B2GP-PLYP-D3(BJ)": 9.38, "CCSD(T)": 9.66}, {"member": "MoF2Cl4", "note": "In the reference determinant of B2GP-PLYP-D3(BJ), MoF2Cl4⁺ at the neutral's structure is a mixture of spins (⟨S²⟩ is 1.02, against 0.75 for a pure doublet), which makes B2GP-PLYP-D3(BJ) less sure.", "ωB97M-V": 11.41, "PBE0-D3(BJ)": 11.03, "r²SCAN-D4": 10.76, "B2GP-PLYP-D3(BJ)": 11.42, "CCSD(T)": 11.26}], "agreement": {"margin": 0.05, "all methods": {"on_each_member's_sign": {"agree": 5, "disagree": 0}, "on_each_pair's_order": {"agree": 8, "disagree": 1, "too_close_to_tell": 1}}, "PBE0-D3(BJ) against ωB97M-V": {"on_each_member's_sign": {"agree": 5, "disagree": 0}, "on_each_pair's_order": {"agree": 10, "disagree": 0}, "mean_difference": -0.142, "mean_absolute_difference_as_percent_of_the_mean_size": 2.0, "mean_absolute_difference_in_changes_between_members_as_percent_of_their_mean_size": 23.1}, "r²SCAN-D4 against ωB97M-V": {"on_each_member's_sign": {"agree": 5, "disagree": 0}, "on_each_pair's_order": {"agree": 8, "disagree": 0, "too_close_to_tell": 2}, "mean_difference": -0.394, "mean_absolute_difference_as_percent_of_the_mean_size": 4.8, "mean_absolute_difference_in_changes_between_members_as_percent_of_their_mean_size": 39.1}, "B2GP-PLYP-D3(BJ) against ωB97M-V": {"on_each_member's_sign": {"agree": 5, "disagree": 0}, "on_each_pair's_order": {"agree": 9, "disagree": 1}, "mean_difference": -0.22, "mean_absolute_difference_as_percent_of_the_mean_size": 2.5, "mean_absolute_difference_in_changes_between_members_as_percent_of_their_mean_size": 32.9}, "CCSD(T) against ωB97M-V": {"on_each_member's_sign": {"agree": 5, "disagree": 0}, "on_each_pair's_order": {"agree": 9, "disagree": 0, "too_close_to_tell": 1}, "mean_difference": -0.138, "mean_absolute_difference_as_percent_of_the_mean_size": 2.0, "mean_absolute_difference_in_changes_between_members_as_percent_of_their_mean_size": 22.6}}}, {"quantity": "the adiabatic ionisation energy, in eV", "methods_and_checks": ["Single points in PySCF, in a triple-zeta basis with diffuse functions (quadruple zeta for CCSD(T)), on ωB97X-D3(BJ) structures, with a shared spin–orbit shift and, unless the value is vertical, zero-point energy. A member may never have been made. Each ion has the lowest form that any start reached. Other isomers weren't searched for, and may lie lower. The check that follows covers only the members that are marked as within it. On 23 measured adiabatic ionisation energies of transition metals' compounds (small oxides, carbonyls, Cp compounds and three monofluorides), ωB97M-V is off by a mean of 0.22 eV (2.9%), which passes the limit of 5% that was set beforehand, as do its trends."], "members": [{"member": "MoF2", "ωB97M-V": 8.67, "PBE0-D3(BJ)": 8.78, "r²SCAN-D4": 8.89, "B2GP-PLYP-D3(BJ)": 8.75, "CCSD(T)": 8.84}, {"member": "MoF2Cl", "ωB97M-V": 9.28, "PBE0-D3(BJ)": 9.24, "r²SCAN-D4": 9.04, "B2GP-PLYP-D3(BJ)": 9.18, "CCSD(T)": 9.25}, {"member": "MoF2Cl2", "ωB97M-V": 9.19, "PBE0-D3(BJ)": 9.06, "r²SCAN-D4": 8.82, "B2GP-PLYP-D3(BJ)": 8.94, "CCSD(T)": 9.06}, {"member": "MoF2Cl3", "ωB97M-V": 9.57, "PBE0-D3(BJ)": 9.35, "r²SCAN-D4": 9.04, "B2GP-PLYP-D3(BJ)": 9.12, "CCSD(T)": 9.34}, {"member": "MoF2Cl4", "ωB97M-V": 10.26, "PBE0-D3(BJ)": 10.21, "r²SCAN-D4": 10.23, "B2GP-PLYP-D3(BJ)": 10.32, "CCSD(T)": 10.33}], "agreement": {"margin": 0.05, "all methods": {"on_each_member's_sign": {"agree": 5, "disagree": 0}, "on_each_pair's_order": {"agree": 8, "disagree": 2}}, "PBE0-D3(BJ) against ωB97M-V": {"on_each_member's_sign": {"agree": 5, "disagree": 0}, "on_each_pair's_order": {"agree": 10, "disagree": 0}, "mean_difference": -0.066, "mean_absolute_difference_as_percent_of_the_mean_size": 1.2, "mean_absolute_difference_in_changes_between_members_as_percent_of_their_mean_size": 21.1}, "r²SCAN-D4 against ωB97M-V": {"on_each_member's_sign": {"agree": 5, "disagree": 0}, "on_each_pair's_order": {"agree": 8, "disagree": 1, "too_close_to_tell": 1}, "mean_difference": -0.19, "mean_absolute_difference_as_percent_of_the_mean_size": 3.0, "mean_absolute_difference_in_changes_between_members_as_percent_of_their_mean_size": 51.7}, "B2GP-PLYP-D3(BJ) against ωB97M-V": {"on_each_member's_sign": {"agree": 5, "disagree": 0}, "on_each_pair's_order": {"agree": 9, "disagree": 1}, "mean_difference": -0.132, "mean_absolute_difference_as_percent_of_the_mean_size": 2.0, "mean_absolute_difference_in_changes_between_members_as_percent_of_their_mean_size": 38.5}, "CCSD(T) against ωB97M-V": {"on_each_member's_sign": {"agree": 5, "disagree": 0}, "on_each_pair's_order": {"agree": 10, "disagree": 0}, "mean_difference": -0.03, "mean_absolute_difference_as_percent_of_the_mean_size": 1.3, "mean_absolute_difference_in_changes_between_members_as_percent_of_their_mean_size": 28.1}}}, {"quantity": "the adiabatic electron affinity, in eV", "methods_and_checks": ["Single points in PySCF, in a triple-zeta basis with diffuse functions (quadruple zeta for CCSD(T)), on ωB97X-D3(BJ) structures, with a shared spin–orbit shift and, unless the value is vertical, zero-point energy. A member may never have been made. Each ion has the lowest form that any start reached. Other isomers weren't searched for, and may lie lower. The check that follows covers only the members that are marked as within it. On 36 measured adiabatic electron affinities of transition metals' compounds (mostly oxides and carbonyls, with only two halides), ωB97M-V is off by a mean of 0.20 eV (9.8%), which passes the limit of 12% that was set beforehand, as do its trends."], "members": [{"member": "MoF2", "note": "The quartet of MoF2⁻ lies too close to its sextet to be sure of its spin.", "ωB97M-V": 1.29, "PBE0-D3(BJ)": 1.39, "r²SCAN-D4": 1.34, "B2GP-PLYP-D3(BJ)": 1.36, "CCSD(T)": 1.43}, {"member": "MoF2Cl", "ωB97M-V": 1.69, "PBE0-D3(BJ)": 1.65, "r²SCAN-D4": 1.61, "B2GP-PLYP-D3(BJ)": 1.68, "CCSD(T)": 1.74}, {"member": "MoF2Cl2", "ωB97M-V": 2.69, "PBE0-D3(BJ)": 2.49, "r²SCAN-D4": 2.34, "B2GP-PLYP-D3(BJ)": 2.53, "CCSD(T)": 2.66}, {"member": "MoF2Cl3", "ωB97M-V": 4.13, "PBE0-D3(BJ)": 3.87, "r²SCAN-D4": 3.61, "B2GP-PLYP-D3(BJ)": 3.84, "CCSD(T)": 4.01}, {"member": "MoF2Cl4", "note": "CCSD(T) is unsure, since its triples move it by 0.66 eV for this value.", "ωB97M-V": 5.23, "PBE0-D3(BJ)": 4.82, "r²SCAN-D4": 4.47, "B2GP-PLYP-D3(BJ)": 4.62, "CCSD(T)": 4.93}], "agreement": {"margin": 0.05, "all methods": {"on_each_member's_sign": {"agree": 5, "disagree": 0}, "on_each_pair's_order": {"agree": 10, "disagree": 0}}, "PBE0-D3(BJ) against ωB97M-V": {"on_each_member's_sign": {"agree": 5, "disagree": 0}, "on_each_pair's_order": {"agree": 10, "disagree": 0}, "mean_difference": -0.162, "mean_absolute_difference_as_percent_of_the_mean_size": 6.7, "mean_absolute_difference_in_changes_between_members_as_percent_of_their_mean_size": 12.0}, "r²SCAN-D4 against ωB97M-V": {"on_each_member's_sign": {"agree": 5, "disagree": 0}, "on_each_pair's_order": {"agree": 10, "disagree": 0}, "mean_difference": -0.332, "mean_absolute_difference_as_percent_of_the_mean_size": 11.7, "mean_absolute_difference_in_changes_between_members_as_percent_of_their_mean_size": 20.0}, "B2GP-PLYP-D3(BJ) against ωB97M-V": {"on_each_member's_sign": {"agree": 5, "disagree": 0}, "on_each_pair's_order": {"agree": 10, "disagree": 0}, "mean_difference": -0.2, "mean_absolute_difference_as_percent_of_the_mean_size": 7.6, "mean_absolute_difference_in_changes_between_members_as_percent_of_their_mean_size": 15.9}, "CCSD(T) against ωB97M-V": {"on_each_member's_sign": {"agree": 5, "disagree": 0}, "on_each_pair's_order": {"agree": 10, "disagree": 0}, "mean_difference": -0.052, "mean_absolute_difference_as_percent_of_the_mean_size": 4.3, "mean_absolute_difference_in_changes_between_members_as_percent_of_their_mean_size": 10.2}}}, {"quantity": "the peak of the total cross section for ionisation by electrons, in Å²", "methods_and_checks": ["The binary-encounter-Bethe (BEB) model, on PySCF's Hartree–Fock orbitals with its threshold moved to DFT's ionisation energy, or on G₀W₀'s levels from ωB97X-D3(BJ). Both have core potentials beyond Ne. On 1 measured peak cross section of a transition metal's compound, BEB on Hartree–Fock's levels is off by 0.30 Å² (2.0%), but that is too few to judge."], "members": [{"member": "MoF2", "BEB on Hartree–Fock's levels": 6.38, "BEB on G₀W₀'s levels": 7.78}, {"member": "MoF2Cl", "BEB on Hartree–Fock's levels": 8.72, "BEB on G₀W₀'s levels": 10.4}, {"member": "MoF2Cl2", "BEB on Hartree–Fock's levels": 11.3, "BEB on G₀W₀'s levels": 13.3}, {"member": "MoF2Cl3", "BEB on Hartree–Fock's levels": 13.8, "BEB on G₀W₀'s levels": 16.5}, {"member": "MoF2Cl4", "BEB on Hartree–Fock's levels": 16.4, "BEB on G₀W₀'s levels": 20.0}], "agreement": {"BEB on G₀W₀'s levels against BEB on Hartree–Fock's levels": {"on_each_member's_sign": {"agree": 5, "disagree": 0}, "on_each_pair's_order": {"agree": 10, "disagree": 0}, "mean_difference": 2.28, "mean_absolute_difference_as_percent_of_the_mean_size": 20.1, "mean_absolute_difference_in_changes_between_members_as_percent_of_their_mean_size": 21.6}}}, {"quantity": "the mean static electronic polarisability, in Å³", "methods_and_checks": ["ωB97M-V without its VV10 term, in PySCF, with all electrons in x2c-TZVPPall and diffuse functions. The polarisability is the electronic part alone, from the dipole in small static fields. The check that follows covers only the members that are marked as within it. On 16 measured polarisabilities (of hydrides, halides, three metallocenes and OsO4), ωB97M-V is off by a mean of 0.31 Å³ (3.6%), which passes the limit of 6% that was set beforehand, as do its trends."], "members": [{"member": "MoF2", "ωB97M-V": 6.54}, {"member": "MoF2Cl", "ωB97M-V": 7.6}, {"member": "MoF2Cl2", "ωB97M-V": 10.2}, {"member": "MoF2Cl3", "ωB97M-V": 13.6}, {"member": "MoF2Cl4", "ωB97M-V": 17.6}]}]}